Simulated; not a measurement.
{"formula": "Sc3SbTe3", "space_group": "I4_132", "property": "relaxed structure and formation energy", "method": {"name": "r²SCAN+rVV10", "program": "dft", "known_error": "On compounds with a large volume per atom in our tests, it missed measured formation enthalpies by 0.06 eV per atom and volumes by 1.7% on average. Its competing phases and elements may have used one too. Put on one zero, their energies agreed within 0.13 meV per atom in nine of ten, but about one magnetic run in fifty ended in another state."}, "notes": ["A learned potential took the relaxation's first steps, and DFT finished it. No distortion of lower symmetry was looked for, except any that an order of spins or orbitals brings, so the crystal may be unstable against one.", "The values with spin–orbit coupling rest on a further run, with no atom moved. All the others leave it out.", "The hull is built from a list of measured and predicted phases of these elements, in the same method. Most of those were relaxed by a learned potential and then loosely by DFT, which in a few left the potential's cell as it was.", "In our tests the cohesive energies of 22 transition metals missed by 0.4 eV per atom on average, and a compound carries its elements' errors in proportion.", "The states at the Fermi level are averaged over about 0.1 eV.", "The formation energy is relative to hcp Sc (ferromagnetic in r²SCAN+rVV10, unlike the real metal; the moments lower that metal by about 40 meV per Sc atom), rhombohedral Sb and trigonal Te.", "Our list of phases has no other structure of this formula, so none was compared."], "structure": {"cell": {"a": 11.675}, "sites": [["Sc", "24g", 0.125, 0.1261, 0.3761], ["Sb", "8a", 0.125, 0.125, 0.125], ["Te", "24h", 0.125, 0.3751, 0.8749]], "relaxed_in": "r²SCAN+rVV10", "before_relaxation": {"source": "a calculated one from the Alexandria database", "space_group": "I4_132", "cell": {"a": 11.747}, "sites": [["Sc", "24g", 0.125, 0.126, 0.376], ["Sb", "8a", 0.125, 0.125, 0.125], ["Te", "24h", 0.125, 0.3747, 0.8753]]}}, "values": {"formation_energy_eV_per_atom": -1.345, "energy_above_hull_meV_per_atom": 8, "cohesive_energy_eV_per_atom": 4.62, "band_gap_eV": 0.0, "states_at_fermi_level_per_eV_per_atom": 0.06, "unenhanced_sommerfeld_coefficient_mJ_per_K2_per_mol_of_atoms": 0.14, "density_g_per_cm3": 5.34, "volume_Å3_per_atom": 28.42, "magnetic_order": "none", "formation_energy_with_spin_orbit_eV_per_atom": -1.34, "band_gap_with_spin_orbit_eV": 0.0, "states_at_fermi_level_with_spin_orbit_per_eV_per_atom": 0.08, "dimensions_of_bonding": 3, "is_polar": false, "nearest_neighbours_Å": {"Sc–Te": 2.91, "Sc–Sb": 2.93}, "neighbours": {"Sc": "4 Te (2 at 2.91 and 2 at 2.92 Å) and 2 Sb at 2.93 Å [ScTe₄, with angles of 90 and 179°]", "Sb": "6 Sc at 2.93 Å [octahedron]", "Te": "4 Sc (2 at 2.91 and 2 at 2.92 Å)"}, "lowest_mixture_of_other_formulas": [{"formula": "Sc2Te3", "space_group": "Fddd", "share_of_atoms": 0.714, "formation_energy_eV_per_atom": -1.442, "structure_is_from": "the Materials Project"}, {"formula": "ScSb", "space_group": "Fm-3m", "share_of_atoms": 0.286, "formation_energy_eV_per_atom": -1.13, "structure_is_from": "the Materials Project"}], "energy_above_that_mixture_meV_per_atom": 8}, "notes_on_the_results": {"notes": ["Through its 4 Te, Sc shares edges with 2 Sc, and corners with 8 Sc (Sc–Te–Sc 90 to 180°). That count leaves out Sb.", "No lower state came from starting with parallel spins.", "Any gap is under 0.05 eV, as the valence and conduction bands touch or nearly do."]}, "run_times": {"relaxation_and_ground_state": ["The learned potential PET-MAD, first guess at the structure, which DFT may not use (28 atoms): 12 s on 4 vCPUs (AMD EPYC).", "r²SCAN+rVV10 single point, 6 runs (28 atoms): from 13 s (4×4×4 k-mesh) to 22 s (4×4×4 k-mesh, spin-polarised, light settings) on 16 vCPUs (AMD EPYC), summing to 1.7 min.", "r²SCAN+rVV10 relaxation (28 atoms, 3×3×3 k-mesh, 5 steps): 13 s on 16 vCPUs (AMD EPYC).", "r²SCAN+rVV10 single point with band energies (28 atoms, 4×4×4 k-mesh, bands at 33 k-points): 42 s on 16 vCPUs (AMD EPYC).", "r²SCAN+rVV10 single point with density of states (28 atoms, 3×3×3 k-mesh, 6×6×6 k-mesh for the density of states): 40 s on 16 vCPUs (AMD EPYC).", "r²SCAN+rVV10+SOC single point with density of states (28 atoms, 3×3×3 k-mesh, 6×6×6 k-mesh for the density of states): 7.9 min on 16 vCPUs (AMD EPYC).", "Together these used 3.0 vCPU-hours."]}}